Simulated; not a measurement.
{"formula": "La5Si3O13", "space_group": "P6_3/m", "property": "magnetic ground state among collinear orders", "method": {"name": "r²SCAN", "program": "dft", "known_error": "On insulators without a U in our tests, it told rightly whether a magnet has a net moment or is an antiferromagnet in 124 of 135, missed measured ordered moments by 0.4 μB on average, and gave an order to 9 of 22 that really have none. Its competing phases and elements may have used one too. Put on one zero, their energies agreed within 0.13 meV per atom in nine of ten, but about one magnetic run in fifty ended in another state."}, "notes": ["The moments are spins alone, and a site's is that within a sphere whose radius is about 0.4 of its atom's shortest bond.", "A label such as La1 counts that element's sites, in the structure's order."], "caution": "Some of these results are doubtful; see the notes after them.", "structure": {"cell": {"a": 9.787, "c": 7.215}, "sites": [["La", "4f", "1/3", "2/3", 0.0085], ["La", "6h", 0.0118, 0.2435, 0.25], ["Si", "6h", 0.4, 0.3676, 0.25], ["O", "2a", 0, 0, 0.25], ["O", "6h", 0.1585, 0.6822, 0.25], ["O", "6h", 0.5298, 0.122, 0.25], ["O", "12i", 0.093, 0.344, 0.5693]], "relaxed_in": "r²SCAN", "starting_structure": "a calculated one from the Materials Project"}, "values": {"magnetic_order": "antiferromagnetic", "kind_of_order_is_decided_in_this_method": true, "net_moment_μB_per_formula_unit": 0.0, "site_moments_μB": {"La1": [0.17, -0.17]}, "list_of_orders": [{"order": "spins opposed in all of the La1–La1 pairs at 3.73 Å and half at 5.65 Å", "energy_meV_per_magnetic_atom": -1.8}, {"order": "the ground state's order (spins opposed in none of the La1–La1 pairs at 3.73 Å and all at 5.65 Å)", "energy_meV_per_magnetic_atom": -1.7}, {"order": "spins opposed in none of the La1–La1 pairs at 3.73 Å and 2/3 at 5.65 Å", "energy_meV_per_magnetic_atom": -0.9}, {"order": "spins opposed in none of the La1–La1 pairs at 3.73 Å and 1/3 at 5.65 Å", "energy_meV_per_magnetic_atom": -0.6}, {"order": "parallel spins", "energy_meV_per_magnetic_atom": 0}]}, "ground_state": {"method": "r²SCAN", "program": "dft", "energy_above_hull_meV_per_atom": 49}, "notes_on_the_results": {"notes": ["By their coarse meshes of k-points, the list's energies can be several meV off.", "Spins are parallel out to 3.73 Å, and opposed in all of the La1–La1 pairs at 5.65 Å and in all at 6.70 Å. The spins form alternating (100) layers, 2.8 to 5.7 Å apart.", "This is the lowest state found from 12 collinear starts. The list's distances and energies, per magnetic atom, are from rougher runs with fewer k-points, on the structure relaxed from parallel spins. With the full k-points, and relaxed only where that promised a gain, this state lies 1.7 meV per magnetic atom below parallel spins. Relaxing this order promised next to no gain, so its structure is the one to which the parallel start relaxed. The order that is lowest in the list has no final run to set against this one, so the pattern of the opposed spins is in doubt. The list leaves out the state without moments, which lies at +41. The atoms that count as magnetic here are 2/5 of the La.", "In r²SCAN, a gap as narrow as this crystal's is often half the real one, or less."]}}